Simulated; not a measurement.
{"formula": "PbZrO3", "space_group": "R-3", "property": "lattice thermal conductivity", "of": {"temperature_K": 600}, "method": {"name": "the phonons' Boltzmann equation with three-phonon, four-phonon and isotope scattering, and wave-like tunnelling between branches, on forces from r²SCAN+rVV10", "program": "The DFT code, phono3py 4.13 and FourPhonon 1.3, with our own scripts for the force constants", "known_error": "In our test of r²SCAN+rVV10 near 300 K on 14 crystals of layers or chains, and none of molecules, it was typically a factor of 1.4 from the measured value, and mostly too high."}, "notes": ["The crystal is taken as perfectly ordered, and any mixing of its elements on one kind of site, as in a solid solution, would usually lower the conductivity, and greatly if their masses differ widely.", "The conductivity is a mean over directions, for the perfect lattice as it is at 0 K, whether or not that survives to this temperature.", "The force constants were fitted to the forces in 142 randomly displaced supercells, with Born charges found by perturbation theory with r²SCAN.", "The strongest bonds set the cubic forces' share, which says little of a loosely held atom.", "The carriers' medians are weighted by the heat that each mode carries, and that of the free path needn't be the product of the other two. These medians follow whichever modes still carry the heat, so more scattering can raise them.", "Branches are counted from the lowest at each wavevector.", "The phonons' mesh has 1,089 wavevectors, and a listed mode's share of the heat is that of all its equivalent wavevectors together. The modes nearest Γ also stand for the longer waves that the mesh misses, so their shares, and those of the lowest frequencies, depend on the mesh.", "Tunnelling between branches is in the conductivity, and is left out of the shares of the heat and of the medians.", "Wavevectors q are in the reciprocal axes of the conventional cell.", "The vibrations are calculated without spin–orbit coupling, which can shift them with such heavy atoms.", "The remaining notes are on the crystal's structure and ground state.", "The gap in r²SCAN+rVV10 is typically 20 to 30% too narrow, by our tests.", "With spin–orbit coupling a gap in r²SCAN+rVV10 is usually too narrow, so it needn't be nearer the real one than the gap without."], "caution": "Some of these results are doubtful; see the notes after them.", "values": {"conductivity_W_per_m_K": 2.6, "conductivity_by_axis_W_per_m_K": {"a": 3.4, "b": 3.4, "c": null}, "isotopically_pure_conductivity_W_per_m_K": 2.6, "conductivity_in_100_nm_grains_W_per_m_K": 2.0, "frequency_below_which_heat_is_carried_in_100_nm_grains_cm-1": {"50%": 47, "90%": 258}, "percent_of_heat_by_the_lowest_three_branches_in_100_nm_grains": 71, "lattice_thermal_diffusivity_mm2_per_s": 1.1, "isochoric_heat_capacity_MJ_per_m3_K": 2.39, "heat_carriers": {"median_free_path_nm": 18, "median_speed_km_per_s": 2.1, "median_lifetime_ps": 7.5, "percent_of_heat_capacity_that_carries_half_the_heat": 0.93}, "frequency_below_which_heat_is_carried_cm-1": {"50%": 38, "90%": 186}, "percent_of_heat_by_frequency_cm-1": {"0 to 50": 62, "50 to 100": 21, "100 to 150": 4, "150 to 200": 4, "200 to 250": 1, "250 to 300": 2, "300 to 350": 1, "over 350": 4}, "percent_of_heat_by_branch": {"1": 19, "2": 29, "3": 30, "4": 2, "5": 1, "6": 1, "7 to 30": 18}, "modes_that_carry_the_most_heat": [{"branch": 3, "at": "q = (1/11, 0, 0)", "equivalent_wavevectors": 6, "frequency_cm-1": 31, "speed_km_per_s": 4.8, "lifetime_ps": 34, "percent_of_heat": 9.2}, {"branch": 2, "at": "q = (1/11, 0, 0)", "equivalent_wavevectors": 6, "frequency_cm-1": 16, "speed_km_per_s": 2.6, "lifetime_ps": 50, "percent_of_heat": 4.0}, {"branch": 3, "at": "q = (0, 1/11, 1/3)", "equivalent_wavevectors": 6, "frequency_cm-1": 33, "speed_km_per_s": 4.3, "lifetime_ps": 19, "percent_of_heat": 3.5}, {"branch": 3, "at": "q = (1/11, 0, 1/3)", "equivalent_wavevectors": 6, "frequency_cm-1": 35, "speed_km_per_s": 4.4, "lifetime_ps": 17, "percent_of_heat": 3.3}, {"branch": 2, "at": "q = (0, 1/11, 1/3)", "equivalent_wavevectors": 6, "frequency_cm-1": 21, "speed_km_per_s": 2.6, "lifetime_ps": 34, "percent_of_heat": 2.4}, {"branch": 2, "at": "q = (1/11, 0, 1/3)", "equivalent_wavevectors": 6, "frequency_cm-1": 18, "speed_km_per_s": 2.3, "lifetime_ps": 38, "percent_of_heat": 2.1}, {"branch": 1, "at": "q = (1/11, 0, 0)", "equivalent_wavevectors": 6, "frequency_cm-1": 10, "speed_km_per_s": 1.8, "lifetime_ps": 47, "percent_of_heat": 1.7}, {"branch": 2, "at": "q = (1/11, 1/11, 0)", "equivalent_wavevectors": 6, "frequency_cm-1": 28, "speed_km_per_s": 2.6, "lifetime_ps": 24, "percent_of_heat": 1.4}], "heat_capacity_weighted_anharmonic_linewidth_percent_of_frequency": 5.5, "cubic_forces_at_classical_thermal_displacements_percent_of_harmonic": 23, "four_phonon_percent_of_heat_carrying_phonons_scattering": 10, "tunnelling_percent_of_conductivity": 16}, "structure": {"cell": {"a": 5.561, "c": 18.403}, "sites": [["Pb", "6c", 0, 0, 0.1203], ["Zr", "6c", 0, 0, 0.3367], ["O", "18f", 0.0042, 0.3652, 0.939]], "relaxed_in": "r²SCAN+rVV10", "starting_structure": "a calculated one from the Alexandria database"}, "ground_state": {"method": "r²SCAN+rVV10", "program": "dft", "energy_above_hull_meV_per_atom": 89, "magnetic_order": "none"}, "notes_on_the_results": {"notes": ["The lowest value by direction isn't settled, since much of it is tunnelling between modes, which this method overestimates across weakly bound layers or chains. So only the highest counts as a value.", "The conductivity would be 12% higher without four-phonon scattering, and 3% lower in the relaxation-time approximation.", "Our own correction for the longest sound waves, which phono3py's mesh samples poorly, gives 10% of the conductivity.", "The grains' walls are taken to scatter every phonon. The conductivity in grains includes 0.42 W/(m K) of tunnelling, which was calculated again with the walls' scattering added to the modes' widths.", "Tunnelling isn't calculated again for the mean values without four-phonon scattering and with one isotope of each element, but is held at 0.42 W/(m K).", "By the fitted force constants, the lowest optical mode at Γ is 90 cm⁻¹, moving the atoms mostly perpendicular to c, with 97% of its kinetic energy on Pb; and the lowest mode of the waves that double the cell, at q = (0, 0, 3/2), is 34 cm⁻¹, moving the atoms mostly along c, with 57% of its kinetic energy on Pb, 25% on Zr and 18% on O. Under 40 cm⁻¹ the fit can be off by tens of cm⁻¹, and can hide a weak instability. A mode can be low because its atoms are heavy, so these shares needn't show which atom is held most loosely.", "At 600 K its phonons are strongly damped. Heat then also shifts their frequencies, which is left out, and can change the value by a third or more.", "A separate calculation of its harmonic spectrum, by frozen waves, found no imaginary mode at its own wavevectors.", "The remaining notes are on the crystal's structure and ground state.", "Another structure of this formula, a measured one (COD 2003071) in space group Pbam, lies 63 meV per atom below the crystal."]}, "run_times": {"this_property": ["Drawing of randomly displaced supercells: 2 s on 4 vCPUs (AMD EPYC).", "r²SCAN+rVV10 single point, 72 runs: from 10 s (30 atoms, 6 k-points) to 20 s (50 atoms, 4 k-points) on 4 vCPUs, summing to 18 min.", "r²SCAN+rVV10 single point, 74 runs: from 5 s (40 atoms, 2×2×2 k-mesh) to 16 s (50 atoms, 12 k-points) on 16 vCPUs (AMD EPYC), summing to 10 min.", "r²SCAN DFPT permittivity and Born charges with their ground state (10 atoms, 4×4×4 k-mesh, further k-points of its own for the field's response): 7 s on 16 vCPUs (AMD EPYC).", "phono3py and FourPhonon, phonon Boltzmann transport with three-phonon scattering and randomly sampled four-phonon processes, after a fit of force constants to given forces (10 atoms, 1,089 three-phonon q-points): 4.2 min on 16 vCPUs (AMD EPYC).", "Together these used 5.1 vCPU-hours."]}}